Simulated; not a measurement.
{"formula": "Ag3SbCl8", "space_group": "C222", "property": "spin–orbit splittings at the band edges", "method": {"name": "r²SCAN with spin–orbit coupling", "program": "dft", "known_error": "In our tests on 11 semiconductors with no atom heavier than tellurium, r²SCAN's split-off energies were typically 5% under the measured ones (in Carrier and Wei, arXiv:cond-mat/0403409), while its gaps are usually too narrow, and its spin splittings have had only one test against measurement (Sakano et al., arXiv:1205.3005)."}, "notes": ["The bands, and so the gap, were made self-consistent with spin–orbit coupling, with no atom moved.", "Coordinates of k are in the reciprocal axes of the conventional cell.", "The remaining notes are on the crystal's structure and ground state.", "r²SCAN+rVV10 puts Cu's and Ag's filled d levels too high, so such a compound's gap is typically 1 to 2 eV too narrow, and can close."], "values": {"r²SCAN_gap_without_the_coupling_eV": 0.52, "r²SCAN_gap_with_the_coupling_eV": 0.51, "valence_top_at": "zone-boundary point k = (0, 1, 0)", "conduction_bottom_at": "Γ", "valence_spin_splitting_meV": 0, "valence_spin_splitting_coefficient_α_eV_Å": "under 0.05", "conduction_spin_splitting_meV": 0, "conduction_spin_splitting_coefficient_α_eV_Å": "under 0.05"}, "structure": {"cell": {"a": 7.74, "b": 9.469, "c": 8.603}, "sites": [["Ag", "2a", 0, 0, 0], ["Ag", "4k", 0.25, 0.25, 0.8026], ["Sb", "2d", 0, 0, 0.5], ["Cl", "4g", 0, 0.2587, 0], ["Cl", "4h", 0, 0.2503, 0.5], ["Cl", "8l", 0.2222, -0.008, 0.698]], "relaxed_in": "r²SCAN+rVV10", "starting_structure": "a calculated one from the Alexandria database"}, "ground_state": {"method": "r²SCAN+rVV10", "program": "dft", "energy_above_hull_meV_per_atom": 64, "magnetic_order": "none"}, "notes_on_the_results": {"notes": ["Without the coupling, neither edge is a threefold level that lies clear of the other bands, so no split-off energy is given.", "Spins at the valence edge: the band's two branches lie within 1 meV of each other. Near the zone-boundary point k = (0, 1, 0) they have no splitting that is linear in k, or one with a coefficient under 0.05 eV Å. The fit gives about 0.027, which is too small to be resolved here.", "Spins at the conduction edge: the band's two branches lie within 1 meV of each other. Near Γ they have no splitting that is linear in k, or one with a coefficient under 0.05 eV Å. The fit gives about 0.028, which is too small to be resolved here."]}, "run_times": {"this_property": ["r²SCAN single point, 2 runs (12 atoms): 10 s (32 k-points) and 27 s (128 k-points) on 4 vCPUs (Intel Xeon).", "r²SCAN single point with band energies (12 atoms, 72 k-points, bands at 100 k-points): 27 s on 16 vCPUs (Intel Xeon).", "r²SCAN single point with band energies (12 atoms, 72 k-points, bands at 31 k-points): 28 s on 4 vCPUs (Intel Xeon).", "r²SCAN+SOC single point with band energies (12 atoms, 60 k-points, with a search for the band edges over many further k-points): 47 s on 16 vCPUs (AMD EPYC).", "Together these used 24 vCPU-minutes."]}}